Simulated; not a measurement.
{"fragment": "CF2C(O)CC(CF3)O", "formula": "C5O2F5", "face": "θ-CuAl₂(001)", "about": "Part of a network of reactions for the thermal atomic layer deposition of CuAl2 on itself. The slab was cut from the crystal at rev-vdW-DF2's lattice (a = 6.044, c = 4.870 Å), and is 7.1 Å thick, with its lowest 55% of atoms held and Al outermost. In rev-vdW-DF2 it had the lowest surface energy of 29 endings of 9 low-index faces that aren't polar, each in its smallest cell, at chemical potentials midway between those of the film's equilibria with its two neighbouring solids. In rev-vdW-DF2's tests of this slab with Cl, CO and an adatom, a finer k-mesh than the energies' moved an energy of adsorption by up to 0.07 eV (5.8%), a wider cell (where the site was the same) by 0.02 eV (1.8%), and more held layers by 0.10 eV (8.0%), where the percentages are of those energies' mean size. The film is taken to be this form of the crystal, though it may grow in another, or be amorphous.", "method": "Plane-wave PAW DFT. rev-vdW-DF2 made the structures and vibrations, from starts that learned potentials proposed, and r²SCAN+rVV10, optB88-vdW and RPBE are single points on those structures. optB88-vdW is close kin to rev-vdW-DF2, so their agreement shows little, and RPBE has no dispersion, so it binds large fragments too weakly. A star marks what is adsorbed. Each fragment is alone in its cell on a clean face, where a film that grows is crowded and rough. Energies are electronic, with no zero-point energy unless they say so. The slab is Al80Cu30, with its lowest 60 atoms held, in a cell of 1.83 nm² by 25 Å, with a dipole correction. Its k-mesh is 2×2 shifted for structures and 3×3 for energies, which are extrapolated from a Gaussian smearing of 0.2 eV. Each energy had a search for lower electronic states. rev-vdW-DF2's also tested for a magnet, and the other methods have spin only where it found one. Free molecules and solids were relaxed in rev-vdW-DF2 too, in cells and meshes of their own, and each method has one cutoff for them and the slab. Atoms count as bonded within 1.22 times the sum of their covalent radii plus 0.1 Å, and hollows of different stacking aren't told apart. Wavenumbers are with the slab held still, so by the reduced mass the stretch of a bond to one of its atoms is too low, by up to about half where that atom is much the lighter.", "search": "The learned potential PET-MAD relaxed 112 starts, which were made by docking it at random sites. It then tried 96 changes to the lowest. Another learned potential relaxed 144 more starts. DFT relaxed 4 of the proposed structures.", "known_errors": ["Against 9 binding energies of H, O and small molecules on Ru, Rh and Ir, derived from measurements, the mean absolute error was 0.33 eV (29% of the mean size) in rev-vdW-DF2, 0.49 (43%) in r²SCAN+rVV10, 0.33 (29%) in optB88-vdW and 0.29 (25%) in RPBE. In rev-vdW-DF2, all of them were too strong. RPBE's error is mostly that of NH₃ and two alkanes, which it binds too weakly or not at all. In rev-vdW-DF2, 7 differences between them of over 0.2 eV (0.61 on average) were 25% off, and 100% had the right sign. So rev-vdW-DF2 missed our pass mark (0.2 eV and 25%, with differences under 50% off and 85% right in sign). Trends between faces are barely tested. No measured case had a halogen, a precursor or a large ligand, or was on Mo or a compound.", "A random 75 early fragments were searched again, about three times as hard and from another seed. In rev-vdW-DF2 that found a state over 0.1 eV lower (3% of a mean formation energy) in 6 of them, by at most 0.8 eV. The larger ones among them had had about 50 to 65 starts on PET-MAD, where later ones have 112."], "first_starts_that_became_something_else_on_PET-MAD": {"CF3C(O)CC(CF)O* + F*": 18, "CF2C(O)CC(CF2)O* + F*": 4, "CC(O)CC(CF3)O* + 2 F*": 3, "cyclo[C(C(CF3)(O))C(O)CF2]*": 2, "others": 9}, "formation_energy_eV": {"reaction": "2 H2O(g) + 5 CH4(g) + 5 HF(g) → CF2C(O)CC(CF3)O* + 14.5 H2(g)", "rev-vdW-DF2": 7.41, "r²SCAN+rVV10": 8.23, "optB88-vdW": 6.84, "RPBE": 10.3, "range": "3.46 eV, 42% of their mean size (1.39 eV without RPBE)", "signs": "agree"}, "in_rev-vdW-DF2": {"bonded": "O to 1 Al; C to 1 Al (×2); C to 2 Al; O to 2 Al", "bonds_to_the_slab_Å": {"O1–Al(s)": [1.8], "C3–Al(s)": [2.0], "C4–Al(s)": [2.08, 2.51], "O5–Al(s)": [1.82, 1.92], "C10–Al(s)": [2.13]}, "own_bonds_Å": {"O1–C2": 1.35, "C2–C3": 1.37, "C3–C4": 1.49, "C4–O5": 1.52, "C4–C6": 1.52, "C6–F7": 1.36, "C6–F8": 1.38, "C6–F9": 1.34, "C2–C10": 1.49, "C10–F11": 1.38, "C10–F12": 1.38}, "bader_charge_e": -3.84, "bader_charges_e": {"O1": -1.33, "C2": 0.56, "C3": -0.65, "C4": -0.16, "O5": -1.41, "C6": 1.72, "F7": -0.62, "F8": -0.64, "F9": -0.63, "C10": 0.6, "F11": -0.64, "F12": -0.65}, "work_function_eV": {"clean": 4.06, "with_it": 4.86}, "largest_move_of_a_slab_atom_Å": 0.69, "poses_and_their_eV_above_it_on_the_structures_mesh": [["O to 1 Al (×2); C to 2 Al", -0.01], ["O to 1 Al; C to 1 Al (×2); C to 2 Al; O to 2 Al", 0.0], ["O to 1 Al; C to 1 Al (×2); C to 2 Al; O to 2 Al", 0.12], ["O to 1 Al (×2); C to 1 Al (×2)", 0.16]], "structure_Å": "O1 0.00 0.00 1.94; C2 -0.64 -1.16 2.20; C3 -0.06 -2.36 1.89; C4 -0.59 -3.75 1.83; O5 0.55 -4.46 1.11; C6 -0.74 -4.55 3.11; F7 0.37 -4.52 3.89; F8 -0.95 -5.88 2.81; F9 -1.77 -4.15 3.87; C10 -2.11 -0.91 2.35; F11 -2.41 0.18 3.14; F12 -2.81 -1.98 2.87; Al(s) 0.69 0.14 0.28; Al(s) 1.30 -2.80 0.49; Al(s) -2.02 -3.65 0.32; Al(s) 0.22 -5.80 -0.06; Al(s) -2.57 -0.53 0.30"}, "run_times": ["a search for a fragment's poses with the learned potential PET-MAD (122 atoms): 1,498 s on 16 vCPUs (AMD EPYC).", "relaxations with a learned potential, and not DFT (122 atoms): 30 s on one shared H100.", "rev-vdW-DF2 relaxation of a slab, 5 runs (110 to 122 atoms): 31 to 194 s each on 16 vCPUs (AMD EPYC).", "rev-vdW-DF2 single point on a slab, with a search for lower electronic states, 4 runs (110 to 122 atoms): 31 to 291 s each on 16 vCPUs (AMD EPYC).", "r²SCAN+rVV10 single point on a slab, with a search for lower electronic states, 2 runs (110 to 122 atoms): 165 to 276 s each on 16 vCPUs (AMD EPYC).", "optB88-vdW single point on a slab, with a search for lower electronic states, 2 runs (110 to 122 atoms): 66 to 105 s each on 16 vCPUs (AMD EPYC).", "RPBE single point on a slab, with a search for lower electronic states, 2 runs (110 to 122 atoms): 41 to 88 s each on 16 vCPUs (AMD EPYC).", "rev-vdW-DF2 force constants of an adsorbate by finite differences in the DFT code, 2 runs (122 atoms): 1,073 to 1,082 s each on 16 vCPUs (AMD EPYC)."]}